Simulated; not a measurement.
{"fragment": "tmm", "formula": "C4H6", "abbreviations": {"tmm": "trimethylenemethane, C4H6"}, "face": "β-Mo₂N(001)", "about": "Part of a network of reactions for the thermal atomic layer deposition of Mo2N on itself. The slab was cut from the crystal at rev-vdW-DF2's lattice (a = 4.244, c = 7.987 Å), and is 10.3 Å thick, with its lowest 67% of atoms held and Mo and N outermost. In rev-vdW-DF2 it had the lowest surface energy of 12 endings with the film's own formula, of 8 low-index faces that aren't polar, each in its smallest cell. In rev-vdW-DF2's tests of this slab with Cl, CO and an adatom, a finer k-mesh than the energies' moved an energy of adsorption by up to 0.03 eV (1.3%), a wider cell (where the site was the same) by 0.01 eV (0.4%), and more held layers by 0.01 eV (0.6%), where the percentages are of those energies' mean size. In rev-vdW-DF2 3.5% of the bulk crystal's phonon modes are imaginary, down to 125i cm⁻¹, so it may distort, though this slab didn't. By that functional's static energies this ending would take up more N wherever the film is stable, so a lone fragment here binds to a face that would probably be partly covered. Vibrations are taken on a rigid slab, so by the reduced mass the stretch of a bond to one of its N, other than H's, can be a quarter or more too low. The film is taken to be this form of the crystal, though it may grow in another, or be amorphous.", "method": "Plane-wave PAW DFT. rev-vdW-DF2 made the structures and vibrations, from starts that learned potentials proposed, and r²SCAN+rVV10, optB88-vdW and RPBE are single points on those structures. optB88-vdW is close kin to rev-vdW-DF2, so their agreement shows little, and RPBE has no dispersion, so it binds large fragments too weakly. A star marks what is adsorbed. Each fragment is alone in its cell on a clean face, where a film that grows is crowded and rough. Energies are electronic, with no zero-point energy unless they say so. The slab is Mo72N36, with its lowest 72 atoms held, in a cell of 1.08 nm² by 25 Å, with a dipole correction. Its k-mesh is 2×2 shifted for structures and 3×3 shifted for energies, which are extrapolated from a Gaussian smearing of 0.2 eV. Each energy had a search for lower electronic states. rev-vdW-DF2's also tested for a magnet, and the other methods have spin only where it found one. Free molecules and solids were relaxed in rev-vdW-DF2 too, in cells and meshes of their own, and each method has one cutoff for them and the slab. Atoms count as bonded within 1.22 times the sum of their covalent radii plus 0.1 Å, and hollows of different stacking aren't told apart. Wavenumbers are with the slab held still, so by the reduced mass the stretch of a bond to one of its atoms is too low, by up to about half where that atom is much the lighter.", "search": "The learned potential PET-MAD relaxed 112 starts, which were made by docking it at random sites. It then tried 64 changes to the lowest. Another learned potential relaxed 144 more starts. DFT relaxed 3 of the proposed structures.", "known_errors": ["Against 9 binding energies of H, O and small molecules on Ru, Rh and Ir, derived from measurements, the mean absolute error was 0.33 eV (29% of the mean size) in rev-vdW-DF2, 0.49 (43%) in r²SCAN+rVV10, 0.33 (29%) in optB88-vdW and 0.29 (25%) in RPBE. In rev-vdW-DF2, all of them were too strong. RPBE's error is mostly that of NH₃ and two alkanes, which it binds too weakly or not at all. In rev-vdW-DF2, 7 differences between them of over 0.2 eV (0.61 on average) were 25% off, and 100% had the right sign. So rev-vdW-DF2 missed our pass mark (0.2 eV and 25%, with differences under 50% off and 85% right in sign). Trends between faces are barely tested. No measured case had a halogen, a precursor or a large ligand, or was on Mo or a compound.", "A random 75 early fragments were searched again, about three times as hard and from another seed. In rev-vdW-DF2 that found a state over 0.1 eV lower (3% of a mean formation energy) in 6 of them, by at most 0.8 eV. The larger ones among them had had about 50 to 65 starts on PET-MAD, where later ones have 112."], "first_starts_that_became_something_else_on_PET-MAD": {"cyclo[C(CH2)CH2CH2]*": 6, "CH2C(CH)CH2* + H*": 3}, "formation_energy_eV": {"reaction": "4 CH4(g) → tmm* + 5 H2(g)", "rev-vdW-DF2": 1.84, "r²SCAN+rVV10": 2.12, "optB88-vdW": 1.85, "RPBE": 3.61, "range": "1.77 eV, 75% of their mean size (0.28 eV without RPBE)", "signs": "agree"}, "in_rev-vdW-DF2": {"bonded": "C to 1 Mo (×3); C to 2 Mo", "bonds_to_the_slab_Å": {"C1–Mo(s)": [2.24], "C4–Mo(s)": [2.62], "C5–Mo(s)": [2.33, 2.39], "C8–Mo(s)": [2.25]}, "own_bonds_Å": {"C1–C4": 1.45, "C4–C5": 1.47, "C4–C8": 1.44}, "bader_charge_e": -0.87, "bader_charges_e": {"C1": -0.23, "C4": -0.08, "C5": -0.35, "C8": -0.25}, "work_function_eV": {"clean": 4.15, "with_it": 4.01}, "d_band_centre_of_the_bonded_atoms_when_clean_eV": -0.3, "largest_move_of_a_slab_atom_Å": 0.12, "wavenumbers_cm-1": "145 166 208 275 354 376 420 459 491 584 673 710 820 833 891 986 991 1017 1032 1257 1300 1351 1417 1421 2680 2723 2993 3003 3067 3081", "poses_and_their_eV_above_it_on_the_structures_mesh": [["C to 1 Mo (×3); C to 2 Mo", 0.0], ["C to 1 Mo (×4)", 0.16], ["C to 1 Mo (×4)", 0.22]], "structure_Å": "C1 0.00 0.00 1.95; H2 0.97 -0.04 2.45; H3 -0.62 0.84 2.28; C4 -0.69 -1.27 1.84; C5 -2.12 -1.26 1.50; H6 -2.67 -2.17 1.87; H7 -2.68 -0.40 1.97; C8 -0.02 -2.53 2.05; H9 -0.65 -3.35 2.40; H10 0.95 -2.47 2.55; Mo(s) 0.13 0.22 -0.28; Mo(s) 0.10 -2.73 -0.19; Mo(s) -2.82 -2.68 -0.30; Mo(s) -2.82 0.14 -0.23"}, "doubts": ["Some of these results are doubtful; see the notes after them."], "notes_on_the_results": {"doubts": ["It had the program's warning on its electronic state: density in vacuum."]}, "run_times": ["a search for a fragment's poses with the learned potential PET-MAD (118 atoms): 778 s on 16 vCPUs (Intel Xeon).", "relaxations with a learned potential, and not DFT (118 atoms): 24 s on one shared H100.", "rev-vdW-DF2 relaxation of a slab, 4 runs (108 to 118 atoms): 56 to 920 s each on 16 vCPUs (AMD EPYC, Intel Xeon).", "rev-vdW-DF2 single point on a slab, with a search for lower electronic states, 3 runs (108 to 118 atoms): 35 to 473 s each on 16 vCPUs (AMD EPYC, Intel Xeon).", "r²SCAN+rVV10 single point on a slab, with a search for lower electronic states, 2 runs (108 to 118 atoms): 332 to 442 s each on 16 vCPUs (Intel Xeon).", "optB88-vdW single point on a slab, with a search for lower electronic states, 2 runs (108 to 118 atoms): 80 to 247 s each on 16 vCPUs (AMD EPYC, Intel Xeon).", "RPBE single point on a slab, with a search for lower electronic states, 2 runs (108 to 118 atoms): 90 to 180 s each on 16 vCPUs (Intel Xeon).", "rev-vdW-DF2 force constants of an adsorbate by finite differences in the DFT code, 2 runs (118 atoms): 817 to 945 s each on 16 vCPUs (AMD EPYC)."]}